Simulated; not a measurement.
{"title": "Infrared bands before and after a step. SiCl₂(g) → SiCl₂*, at neighbouring atoms of two dimers in one row (bare Ge and bare Ge) on Si(001)-2×1", "sort": "addition to dangling bonds", "process": "epitaxy on Si from the vapour, or its doping, pretreatment or contamination", "equation": "SiCl₂(g) → SiCl₂*", "surface": "Si(001)-2×1: rows of dimers, eight to a cell. It is clean. The site is neighbouring atoms of two dimers in one row (Ge and Ge), which are bare. In the equation, * marks a group on the surface.", "molecules": ["dichlorosilylene"], "series": [{"series": "addition to dangling bonds, as the reaction changes (crystal: Si; face: (001)-2×1; cover of the other sites: none; at neighbouring atoms of two dimers in one row (bare Ge and bare Ge))", "what_changes": "the reaction", "here": "SiCl₂(g) → SiCl₂*"}, {"series": "addition to dangling bonds, as the site's atoms change (reaction: SiCl₂(g) → SiCl₂*; crystal: Si; face: (001)-2×1; cover of the other sites: none; site: neighbouring atoms of two dimers in one row)", "what_changes": "the site's atoms", "here": "at neighbouring atoms of two dimers in one row (bare Ge and bare Ge)"}, {"series": "addition to dangling bonds, as the site changes (reaction: SiCl₂(g) → SiCl₂*; crystal: Si; face: (001)-2×1; cover of the other sites: none; site's atoms: Ge and Ge)", "what_changes": "the site", "here": "at neighbouring atoms of two dimers in one row (bare Ge and bare Ge)"}], "method": {"structures": "The slab has 7 atomic layers, and was built at the bulk's r²SCAN+rVV10 lattice constants. Its lowest two layers are held, as is the underside's ending of H. The top's reconstruction and cover were chosen, and weren't tested against others. A learned potential (or in a few steps a rule) proposed the step's product, and r²SCAN+rVV10 in our DFT code relaxed it and the surface before the step. Lower forms may exist. The periodic cell is 15.37 by 15.37 Å at 90°, with about 10 Å of vacuum along z. For this record each method relaxed all but the 64 held atoms again, in that same cell, by our quasi-Newton optimiser on VASP's forces, to 0.015 eV/Å unless a doubt says otherwise.", "dft": "Plane-wave PAW DFT in VASP 6.6.1, with a cutoff of 520 eV, the single k-point (0.25, 0.25), Gaussian smearing of 0.02 eV, a dipole correction, and no spin unless a note says so. A value is r²SCAN+rVV10's unless it names another method.", "vibrations": "Each method's force constants are from central differences of its forces, at ±0.03 Å, or ±0.015 Å for an H on C, N, O, F or another H. Only the atoms whose positions are listed move: the added and the reacting groups, some other groups whose bond to H the step stretches, shortens or turns, and some of the atoms that hold them. The others are held in place, and atoms that a translation of the slab relates share their constants.", "bands": "A band gathers nearby modes with one assignment, and gives their summed intensity and their mean wavenumber, weighted by the intensities of r²SCAN+rVV10's modes. Another method's modes, and those with every moving H replaced by D, are matched by overlap, and left out where that is poor. Modes under 300 cm⁻¹ aren't given, nor the slab's own, nor most that are dark because like groups move out of phase. A band's coupling is the kinetic energy that the held neighbours would have as free masses, as a share of its own. It's stated from 4%, where the band is less sure, and the band is left out from 8%, or from 30% for a ligand's own motion. Some that are given still lie among the slab's own phonons, and would mix with them.", "assignments": "Our code makes the assignments, by each bond's share of the potential energy and the bends' kinetic energies. Shares are rough for bends, and for bonds in a ring or a bridge, so a name with a share under half is unsure too. “On” lists a group's bonded neighbours, and a dash says nothing of a bond's order. Symmetric and antisymmetric compare a bridge's bonds to like atoms, and otherwise the like bonds of the atom that is named first. A skeletal bend changes the directions of the named atom's bonds to heavy atoms. Its share is scaled down above 1100 cm⁻¹, where such motion is mostly recoil. A force constant is the Cartesian one between the bond's two atoms, along the bond, and not a valence one.", "intensities": "An intensity is the usual double-harmonic one, per mole of cells, for only the named directions of the field. The normal one is from the slope of the whole cell's dipole, so it includes the slab's screening, and is that for a field in the vacuum. That slope is found from the forces in fields of ±0.1 V/Å. The in-plane one sums both directions, from PBEsol's Born charges by perturbation theory, with no dipole correction. These are rough on so few k-points, and what their sum misses zero by is taken off the slab's own heavy atoms. "}, "known_errors": ["Against 31 measured bands of groups on semiconductors, r²SCAN+rVV10's wavenumbers (with anharmonicity for stretches of H, and otherwise harmonic) are a median 0.6% off, or 12 cm⁻¹, with 12 too high. 30 are within 6%, and the worst is 7% off. Of 23 differences of 20 cm⁻¹ or more between like bands, 23 have the right sign, and their median error is 30%. That passed our marks, which were a median of 2.5%, nine in ten within 6%, four signs in five, and differences to 50%.", "Intensities weren't checked on surfaces. In 21 measured bands of 8 small gases, r²SCAN+rVV10's are a median 18% off, and lie between 0.7 and 1.6 times the measured ones, which are themselves unsure by 10 to 20%.", "On 10 structures, letting one more shell of atoms move moved the bands above 1200 cm⁻¹ by a median of under 0.1% (at most 0.9%), and moved or split the lower ones by a median 0.7% (at most 7.4%). The former's intensities of over 10 km/mol changed by a median of under 1% (at most 87%).", "On 10 structures, a cutoff of 800 eV with finer grids (or on a metal a finer k-mesh and semicore shells) moved the bands above 1200 cm⁻¹ by a median 0.4% (at most 0.9%), and moved or split the lower ones by a median 0.2% (at most 2.1%). The former's intensities of over 10 km/mol changed by a median 3% (at most 25%).", "Wavenumbers are unscaled, and are for this one structure at rest, with its periodic images moving in phase. Overtones, Fermi resonances, line widths, temperature, other conformers and sites, and coupling to groups that are held are all left out."], "after_the_step": {"moving_atoms": "Ge₂SiCl₂", "modes_given": "3 of 15", "bands": [{"assignment": "antisymmetric Si–Cl stretch of Cl on Si", "at": "Cl146 Cl147", "modes": 1, "harmonic_per_cm": {"r²SCAN+rVV10": 552, "rev-vdW-DF2": 523, "PBEsol": 539}, "normal_intensity_km_per_mol": {"r²SCAN+rVV10": 50, "rev-vdW-DF2": 54, "PBEsol": 53}, "in_plane_intensity_km_per_mol": {"PBEsol": 51}, "bond_Å": {"r²SCAN+rVV10": 2.057, "rev-vdW-DF2": 2.08, "PBEsol": 2.067}, "force_constant_eV_per_Å2": 14.2}, {"assignment": "symmetric Si–Cl stretch of Cl on Si", "at": "Cl147", "modes": 1, "harmonic_per_cm": {"r²SCAN+rVV10": 509, "rev-vdW-DF2": 482, "PBEsol": 497}, "normal_intensity_km_per_mol": {"r²SCAN+rVV10": 48, "rev-vdW-DF2": 41, "PBEsol": 43}, "in_plane_intensity_km_per_mol": {"PBEsol": 260}, "bond_Å": {"r²SCAN+rVV10": 2.064, "rev-vdW-DF2": 2.088, "PBEsol": 2.074}, "force_constant_eV_per_Å2": 13.6}, {"assignment": "antisymmetric Ge–Si stretch of Si on two Cl and two Ge", "at": "Si145", "share_percent": 67, "mixed_with": "skeletal bend at Si on two Cl and two Ge (16%)", "modes": 1, "harmonic_per_cm": {"r²SCAN+rVV10": 329, "rev-vdW-DF2": 311, "PBEsol": 317}, "normal_intensity_km_per_mol": {"r²SCAN+rVV10": 0.3, "rev-vdW-DF2": 0.4, "PBEsol": 0.3}, "in_plane_intensity_km_per_mol": {"PBEsol": 31}, "bond_Å": {"r²SCAN+rVV10": 2.46, "rev-vdW-DF2": 2.482, "PBEsol": 2.465}, "force_constant_eV_per_Å2": 5.5}], "agreement": "rev-vdW-DF2's wavenumbers lie a mean 5.3% below r²SCAN+rVV10's, and it agrees on the order of 2 of 2 pairs of bands 20 to 200 cm⁻¹ apart. PBEsol's wavenumbers lie a mean 2.8% below r²SCAN+rVV10's, and it agrees on the order of 2 of 2 pairs of bands 20 to 200 cm⁻¹ apart.", "positions_Å": "Ge11 8.50 7.85 13.77; Ge15 8.37 11.37 13.77; Si145 7.83 9.59 15.38; Cl146 8.76 9.67 17.21; Cl147 5.79 9.73 15.70"}, "notes": ["No bands were calculated before the step, where the reacting site has only bare atoms."], "run_times": ["r²SCAN+rVV10 relaxation in VASP, after a rough warm-up in PBEsol (147 atoms): 1,372 s on 32 vCPUs (AMD EPYC).", "r²SCAN+rVV10 force constants and dipole derivatives by finite differences in VASP, after a rough warm-up in PBEsol, 2 runs (147 atoms): 4,364 to 17,634 s each on 32 vCPUs (AMD EPYC).", "r²SCAN+rVV10 forces in two fields along the normal in VASP, after a rough warm-up in PBEsol (147 atoms): 1,001 s on 32 vCPUs (AMD EPYC).", "rev-vdW-DF2 relaxation in VASP, after a rough warm-up in PBEsol (147 atoms): 2,102 s on 16 vCPUs (AMD EPYC).", "rev-vdW-DF2 force constants and dipole derivatives by finite differences in VASP, after a rough warm-up in PBEsol (147 atoms): 14,341 s on 16 vCPUs (AMD EPYC).", "rev-vdW-DF2 forces in two fields along the normal in VASP, after a rough warm-up in PBEsol (147 atoms): 1,544 s on 16 vCPUs (Intel Xeon).", "PBEsol relaxation in VASP, after a rough warm-up in PBEsol (147 atoms): 1,122 s on 16 vCPUs (AMD EPYC).", "PBEsol force constants and dipole derivatives by finite differences in VASP, after a rough warm-up in PBEsol (147 atoms): 7,051 s on 16 vCPUs (Intel Xeon).", "PBEsol Born charges by perturbation theory in VASP, after a rough warm-up in PBEsol (147 atoms): 2,858 s on 16 vCPUs (AMD EPYC).", "PBEsol forces in two fields along the normal in VASP, after a rough warm-up in PBEsol (147 atoms): 1,154 s on 16 vCPUs (Intel Xeon)."]}